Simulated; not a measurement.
{"formula": "C4H10ClF2N", "space_group": "P2_1/c", "property": "spin–orbit splittings at the band edges", "method": {"name": "r²SCAN with spin–orbit coupling", "program": "dft", "known_error": "In our tests on 11 semiconductors with no atom heavier than tellurium, r²SCAN's split-off energies were typically 5% under the measured ones (in Carrier and Wei, arXiv:cond-mat/0403409), while its gaps are usually too narrow, and its spin splittings have had only one test against measurement (Sakano et al., arXiv:1205.3005)."}, "notes": ["The bands, and so the gap, were made self-consistent with spin–orbit coupling, with no atom moved.", "The crystal has an inversion, which with time reversal keeps every level twofold, so no band's spins are split.", "Coordinates of k are in the reciprocal axes of the conventional cell.", "The remaining notes are on the crystal's structure and ground state.", "In a crystal of molecules, the gap in r²SCAN+rVV10 was typically 35 to 45% narrower than by G₀W₀ in our tests."], "values": {"r²SCAN_gap_without_the_coupling_eV": 6.33, "r²SCAN_gap_with_the_coupling_eV": 6.32, "valence_top_at": "near k = (0.25, 0.42, −0.38)", "conduction_bottom_at": "Γ", "valence_spin_splitting_meV": 0, "valence_spin_splitting_coefficient_α_eV_Å": 0, "conduction_spin_splitting_meV": 0, "conduction_spin_splitting_coefficient_α_eV_Å": 0}, "structure": {"cell": {"a": 7.153, "b": 6.75, "c": 14.283, "beta": 115.79}, "sites": [["C", "4e", 0.0172, 0.2493, 0.4575], ["C", "4e", 0.2189, 0.1953, 0.4557], ["C", "4e", 0.4107, 0.2414, 0.2465], ["C", "4e", 0.4183, 0.1996, 0.3513], ["H", "4e", 0.0292, 0.2422, 0.5361], ["H", "4e", 0.0368, 0.6047, 0.5761], ["H", "4e", 0.0934, 0.1799, 0.2927], ["H", "4e", 0.1939, 0.0999, 0.8436], ["H", "4e", 0.2482, 0.0367, 0.4682], ["H", "4e", 0.3461, 0.2218, 0.0156], ["H", "4e", 0.3296, 0.1203, 0.7137], ["H", "4e", 0.4523, 0.0437, 0.3714], ["H", "4e", 0.4339, 0.7565, 0.7496], ["H", "4e", 0.4629, 0.709, 0.5894], ["N", "4e", 0.2173, 0.2539, 0.854], ["Cl", "4e", 0.2052, 0.7003, 0.3558], ["F", "4e", 0.1364, 0.612, 0.1032], ["F", "4e", 0.3001, 0.0884, 0.1772]], "relaxed_in": "r²SCAN+rVV10", "starting_structure": "a measured one from the Crystallography Open Database"}, "ground_state": {"method": "r²SCAN+rVV10", "program": "dft", "energy_above_hull_meV_per_atom": 156, "magnetic_order": "none"}, "notes_on_the_results": {"notes": ["Without the coupling, neither edge is a threefold level that lies clear of the other bands, so no split-off energy is given.", "The remaining notes are on the crystal's structure and ground state.", "Its volume ends 7% smaller than in the measured structure from which it began. The calculation leaves out thermal and zero-point expansion."]}, "run_times": {"this_property": ["r²SCAN single point, 2 runs (72 atoms): 10 s (64 k-points) and 11 s (18 k-points) on 16 vCPUs.", "r²SCAN single point with band energies, 2 runs (72 atoms, 18 k-points): 15 s (bands at 13 k-points) and 38 s (bands at 69 k-points) on 16 vCPUs (Intel Xeon).", "r²SCAN+SOC single point with band energies (72 atoms, 18 k-points, with a search for the band edges over many further k-points): 38 s on 16 vCPUs (Intel Xeon).", "Together these used 30 vCPU-minutes."]}}